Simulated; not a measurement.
{"formula": "CuPtF6", "space_group": "P-1", "property": "vacancy", "of": {"defect": "Pt vacancy", "ends_as": "Cu on Pt's site beside a vacancy of Cu", "charge": 0}, "method": {"name": "r²SCAN supercell, relaxed in a fixed cell", "program": "dft", "known_error": "In 25 pure metals the vacancy's energy was 0.3 eV from the measured one on average and up to 1.1 eV off, and five vacancies other than O's in compounds with a gap were 0.2 to 1.1 eV too low; no alloy or metallic compound was checked, and of magnetic compounds only two oxides, whose O vacancies were 0.3 and 0.9 eV too high."}, "notes": ["It is in a ferromagnetic supercell of 112 atoms that repeats every 11.8 Å.", "In the compound the chemical potential of Pt is at most its element's, and wherever it is lower, the vacancy costs less by as much.", "Only the neutral defect was calculated, though in a crystal with a gap a charged one may cost less.", "The values leave out spin–orbit coupling.", "The remaining notes are on the crystal's structure and ground state.", "r²SCAN can choose the wrong magnetic order, or give one to a crystal that really has none."], "caution": "Some of these results are doubtful; see the notes after them.", "structure": {"cell": {"a": 4.939, "b": 4.906, "c": 9.615, "alpha": 75.77, "beta": 75.9, "gamma": 60.15}, "sites": [["Cu", "1a", 0, 0, 0], ["Cu", "1h", 0.5, 0.5, 0.5], ["Pt", "2i", 0.2173, 0.2725, 0.2502], ["F", "2i", 0.053, 0.357, 0.8754], ["F", "2i", 0.1521, 0.7593, 0.6253], ["F", "2i", 0.1944, 0.5432, 0.3732], ["F", "2i", 0.2517, -0.0118, 0.1264], ["F", "2i", 0.4204, 0.7032, 0.8703], ["F", "2i", 0.4905, 0.9057, 0.3727]], "relaxed_in": "r²SCAN", "starting_structure": "a measured one from the Crystallography Open Database"}, "values": {"formation_energy_with_its_atom_put_in_its_element_eV": 4.97, "the_same_with_no_atom_moved_eV": 9.66, "element_as": "fcc Pt (space group Fm-3m)", "change_of_net_moment_muB": null}, "ground_state": {"method": "r²SCAN", "program": "dft", "energy_above_hull_meV_per_atom": 0, "magnetic_order": "ferromagnetic", "kind_of_order_is_decided_in_this_method": false}, "notes_on_the_results": {"notes": ["Relaxing moves the nearest atoms: 6 F by between 0.12 Å inwards and 0.08 Å outwards. One Cu atom moves into the empty site and leaves its own, so the defect is an antisite beside a vacancy of Cu. The distances that shorten by 0.4 Å or more, to under 3.6 Å, are 1 Cu–F from 3.62 to 1.92 Å, 1 Cu–F from 4.80 to 1.93 Å, 1 Cu–F from 3.92 to 1.93 Å, 1 Cu–F from 4.57 to 1.93 Å, 1 Cu–F from 5.67 to 1.97 Å, 2 Cu–Cu from 4.94 to 3.58 Å and 3 more, which may include new bonds.", "The crystal's gap in r²SCAN is 0.83 eV, and the vacancy leaves 3.0 holes in the valence band or near it. Further empty levels lie down to about 0.1 eV under the conduction band. With those carriers in the bands, its moment is unsure.", "Many real oxides, nitrides and halides trap a hole on one or two anions beside a cation's vacancy, and a functional without exact exchange tends to spread it. So such a vacancy's empty levels may lie much deeper in the gap, and nothing here shows that it is a shallow acceptor.", "A learned potential (PET-OMat) gave DFT its first guess, and found no other low minimum by pushing the atoms around this vacancy. Ten further starting structures for DFT had a new bond or two between the vacancy's anions, or one anion moved into the empty site. Those gave no clearly lower form. The potential also relaxed nearby atoms of other elements into the empty site. Only its lowest result was a further starting structure for DFT, with one Cu moved in from 3.8 Å away. That led to the lowest form. No run began with a new bond between the anions around the site that the Cu left, which might lower the form with the moved Cu. A form with the site still empty could persist behind a barrier, which wasn't calculated. Such a search can miss a still lower form. Also relaxed: the same site from its first guess, 2.36 eV higher (its largest move is F's 0.39 Å); the same site from a starting structure with an anion in the empty site, 3.55 eV higher (its largest move is F's 1.51 Å); the same site from a starting structure with an anion in the empty site, 3.60 eV higher (its largest move is F's 1.61 Å); the same site from a starting structure with an anion in the empty site, 3.66 eV higher. Part of that comparison is only on the relaxation's coarser k-points.", "The remaining notes are on the crystal's structure and ground state.", "The magnetic order is undecided, since the lowest states are too close to rank with confidence.", "Without a U, the gap in r²SCAN of a compound with moments on an open d shell can be several times too narrow."]}, "run_times": {"this_property": ["The learned potential PET-OMat, relaxations of a supercell with a vacancy (111 atoms, 1 defect position): 1.9 min on 16 vCPUs (AMD EPYC).", "r²SCAN relaxation in a fixed cell, 12 runs (111 atoms, 8 k-points, spin-polarised): from 3.7 min (7 steps) to 8.7 min (18 steps) on 16 vCPUs (AMD EPYC), summing to 67 min.", "r²SCAN single point, 16 runs (spin-polarised): from 12 s (16 atoms, 56 k-points) to 6.4 min (111 atoms, 36 k-points) on 16 vCPUs (AMD EPYC), summing to 32 min.", "r²SCAN relaxation in a fixed cell, 3 runs (8 k-points, spin-polarised): from 3.5 min (112 atoms, 8 steps) to 19 min (111 atoms, 6 steps) on 16 vCPUs (Intel Xeon), summing to 37 min.", "r²SCAN single point, 3 runs (111 atoms, 8 k-points, spin-polarised): 12 to 24 min each on 4 vCPUs (Intel Xeon), summing to 50 min.", "r²SCAN single point (111 atoms, 36 k-points, spin-polarised): 21 min on 16 vCPUs (Intel Xeon).", "Together these used 45 vCPU-hours.", "Its runs, timed or not, include those on the perfect crystal, but not any shared ones behind its element's energy.", "Besides those, the learned potential PET-OMat, relaxations with an atom of another element moved into the empty site: 26 min on 16 vCPUs (AMD EPYC), for 64 vacancies at once."]}}